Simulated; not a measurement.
{"formula": "SrMg2In6", "space_group": "Immm", "property": "optical response and colour of a metal", "method": {"name": "r²SCAN", "program": "dft", "known_error": "In our tests on 21 metals, its reflectance near 633 nm missed the measured one by 4 percentage points in the median, but by 19 to 28 in copper, TiN and AuAl₂, and in an earlier test by 38 in VN."}, "notes": ["The spectrum is that of independent particles, without local fields or spin–orbit coupling. The free electrons' damping isn't calculated, but taken as 0.1 eV. The transitions between bands are smeared by 0.1 eV, and their lifetimes, which would smooth peaks and dips, are left out.", "A reflectance is a flat surface's at normal incidence, and the colour is that of its mirror reflection in daylight. They and ε are means over polarisations. The film is free-standing and has that mean ε, and the sunlight is AM1.5G. The sphere is far smaller than the wavelength, and a value for a range is a mean over photon energy.", "The lowest plasmon is taken as the first energy at which ε₁ rises through zero with an ε₂ under 2, or under 5 if that zero is sharp. The strongest peak of energy loss can lie far higher. Over 8 eV ε₁ often grazes zero, so the plasmon can be many eV wide, and another zero could have counted. Its energy hasn't been tested against measurement."], "values": {"unscreened_plasma_energy_of_free_electrons_eV": 4.11, "least_unscreened_plasma_energy_over_polarisations_eV": 3.12, "polarisation_of_plasmon_and_onset": "along a", "lowest_plasmon_eV": 11.14, "interband_onset_eV": null, "reflectance_percent": {"450 nm": 66, "550 nm": 64, "633 nm": 61, "650 nm": 61}, "permittivity_at_633_nm": {"ε1": -5.2, "ε2": 31}, "interband_ε2": {"0.5 eV": 38, "0.75 eV": 27, "1 eV": 24, "1.25 eV": 30, "1.5 eV": 41, "2 eV": 30, "3 eV": 16, "5 eV": 2.7}, "plasmonic_quality_−ε1/ε2_at_633_nm": 0.16, "colour_CIELAB": {"L*": 84, "a*": -2, "b*": -3, "C*": 3}, "sunlight_absorbed_by_an_opaque_piece_percent": 37, "daylight_through_a_10_nm_film_percent": 14, "width_of_hyperbolic_range_eV": 0.0, "absorption_of_a_small_sphere_in_water_um2_per_um3": {"400 to 700 nm": 10, "700 to 1350 nm": 4.3}, "mean_interband_ε2_from_800_to_2500_nm": 30}, "structure": {"cell": {"a": 4.532, "b": 8.09, "c": 13.525}, "sites": [["Sr", "2a", 0, 0, 0], ["Mg", "4j", 0.5, 0, 0.3857], ["In", "4h", 0, 0.1762, 0.5], ["In", "8l", 0, 0.316, 0.3059]], "relaxed_in": "r²SCAN", "starting_structure": "a calculated one from the Alexandria database"}, "ground_state": {"method": "r²SCAN", "program": "dft", "energy_above_hull_meV_per_atom": 40, "magnetic_order": "none"}, "notes_on_the_results": {"notes": ["The free electrons' plasma energy is 4.11 eV (5.0 along a, 3.1 along b and 4.0 along c). The plasmon is given for light polarised along a, where the crystal conducts best. That polarisation's ε₁ first rises through zero at 1.14 eV, but with an ε₂ of 16 that is too damped to count as a plasmon. The lowest zero that is sharp, or has little loss, is the plasmon at 11.14 eV.", "Up to 8 eV, the mean ε₂ of the transitions between bands has a local peak of 42 at 1.6 eV. For light polarised along a, the ε₂ of the transitions between bands is already over 1 at 0.3 eV, the lowest energy that is looked at, so no onset is given. A clear window, in which it stays under 1 just above the plasmon, is looked for only where the plasmon lies under 5 eV.", "At 633 nm, by axis, ε is 5.3 + 18i along a, −9.1 + 35i along b and −12 + 42i along c. Depending on the polarisation, it reflects 48% along a, 67% along b and 70% along c, a contrast of 22 points.", "The absorption of a small sphere of it in water has no strong, clear peak between 0.5 and 5 eV, but rises to 141 μm² per μm³ by 5 eV. The sphere's plasmon needs ε₁ near −3.5 and a small ε₂.", "From 1.57 eV to 2.35 eV, ε₁ is negative for one polarisation and positive for another, and that is the widest of several such stretches. But to count as hyperbolic it has to be larger in size than ε₂ in both, and no such range is 0.05 eV wide. Within that stretch it comes nearest at 2.12 eV, where ε is 8.1 + 20i along a, −9.4 + 30i along b and −14 + 35i along c."]}, "run_times": {"this_property": ["r²SCAN single point with independent-particle optics (9 atoms, 240 k-points, 60-point k-mesh for the optics, 128 bands, k·p interpolation between the k-points): 83 s on 4 vCPUs (AMD EPYC)."]}}